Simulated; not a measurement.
{"formula": "Sc4Ru2Sn5", "space_group": "P2/m", "property": "Bader charges", "method": {"name": "r²SCAN, with Bader's analysis of the density", "program": "our DFT code", "known_error": "In our tests on over 100 crystals, our DFT code's and VASP's mean charges of an element differed by 0.01 e in the median, and by about 0.3 e at most, in perchlorates, where our DFT code's match a calculation with all the electrons."}, "notes": ["Sites are numbered by element in the order of the structure's list, and are given only where an element's atoms differ by 0.05 e or more.", "A Bader charge is not an oxidation state: in a salt it's usually smaller, and in an alloy it also counts how the atoms share the space.", "Our own script averages the atoms' charges, and gives any maximum of the density on a bond between two like atoms of a non-metal or metalloid to those atoms.", "Electrons between the atoms, as in an electride, count as an atom's unless the density has a maximum there.", "The values leave out spin–orbit coupling."], "values": {"mean_charges_e": {"Sc": 1.48, "Ru": -1.54, "Sn": -0.57}, "charges_of_unlike_sites_e": {"Sc1": 1.51, "Sc2": 1.45}, "mean_basin_volumes_Å3": {"Sc": 11.6, "Ru": 23.1, "Sn": 28.4}}, "structure": {"cell": {"a": 7.601, "b": 3.297, "c": 9.369, "beta": 92.45}, "sites": [["Sc", "2m", 0.2978, 0, 0.5684], ["Sc", "2m", 0.2992, 0, 0.1505], ["Ru", "2n", 0.4138, 0.5, 0.3569], ["Sn", "1b", 0, 0.5, 0], ["Sn", "2n", 0.047, 0.5, 0.3385], ["Sn", "2n", 0.3615, 0.5, 0.8624]], "relaxed_in": "r²SCAN", "starting_structure": "a calculated one from the Alexandria database"}, "ground_state": {"method": "r²SCAN", "program": "our DFT code", "energy_above_hull_meV_per_atom": 85, "magnetic_order": "none"}, "run_times": {"this_property": ["Our DFT code, r²SCAN single point with Bader charges (11 atoms, 360 k-points): 19 s on 16 vCPUs (AMD EPYC)."]}}